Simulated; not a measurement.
{"formula": "Ni2ZrGa", "space_group": "Fm-3m", "property": "surface energy and work function", "of": {"face": "(1 1 1)", "termination": "half a plane of Ga, with Ni at 0.88 Å beneath it as cut"}, "method": {"name": "r²SCAN on a slab", "program": "dft", "known_error": "In our r²SCAN tests, work functions were 0.2 eV too low on average and up to 0.7 (37 faces of 16 crystals), and five elements' mean surface energies within 21% of measurement; compounds' are untested."}, "notes": ["The slab has no spin, so any moment that Ni would take up at the face is left out.", "The surface stress is rough: in our test on one face of a metal, it went from 0.8 to 1.9 N/m with the mesh and the thickness.", "The cut leaves half of one plane on each side, and a face that ends in a whole plane can have very different values.", "The cut breaks 25.1 Ni–Ga (2.63 Å), 18.8 Ni–Ni (3.03 Å), 18.8 Zr–Ga (3.03 Å) and 12.6 Ni–Zr (2.63 Å) bonds per nm², for the two new faces together.", "The slab is bare and stoichiometric. A learned potential (PET-OMat) chose its cut and starting positions, from which r²SCAN relaxed it. A reconstruction may have been missed, and no other thickness was tried.", "The remaining notes are on the crystal's structure and ground state.", "A real form can lie above another if it is made at high pressure or temperature. DFT can also misrank two forms, as r²SCAN puts rutile above anatase, and hcp Co above bcc."], "caution": "The crystal's structure or ground state is in some doubt; see the notes after the results.", "structure": {"cell": {"a": 6.063}, "sites": [["Ni", "8c", 0.25, 0.25, 0.25], ["Zr", "4a", 0, 0, 0], ["Ga", "4b", 0.5, 0.5, 0.5]], "relaxed_in": "r²SCAN", "starting_structure": "a measured one from the Crystallography Open Database", "slab": {"atoms": 32, "thickness_A": 14.0, "surface_cell": {"a": 4.29, "b": 7.43, "gamma": 90.0}}}, "values": {"surface_energy_J_per_m2": 1.97, "work_function_eV": 4.79, "tensile_surface_stress_averaged_over_directions_N_per_m": 1.4, "outer_atoms_move_out_from_slab_middle_A": {"Ga": -0.24}}, "ground_state": {"method": "r²SCAN", "program": "dft", "energy_above_hull_meV_per_atom": 66, "magnetic_order": "none"}, "notes_on_the_results": {"notes": ["Another cut of this face gives 1.96 J/m², as the mean of its two sides.", "Another cut of this face gives 2.03 J/m², as the mean of its two sides.", "The remaining notes are on the crystal's structure and ground state.", "The crystal lies 66 meV per atom above another structure of this formula, one from OQMD in space group P6_3/mmc."]}, "run_times": {"this_property": ["The learned potential PET-OMat, first guess at the structure, which DFT may not use (4 atoms): 8 s on 4 vCPUs (AMD EPYC).", "The learned potential PET-OMat, screening and relaxations of candidate slabs, 3 runs (at most 112 atoms): from 30 s (1 face) to 2.2 min (8 faces) on 16 vCPUs, summing to 3.4 min.", "r²SCAN relaxation in a fixed cell, 6 runs (cell with vacuum): from 20 s (20 atoms, 81 k-points, 5 steps) to 86 s (40 atoms, 45 k-points, 9 steps) on 16 vCPUs (AMD EPYC), summing to 4.9 min.", "r²SCAN single point, 7 runs: from 17 s (20 atoms, 169 k-points, cell with vacuum) to 84 s (32 atoms, 104 k-points, cell with vacuum) on 16 vCPUs (AMD EPYC), summing to 5.0 min.", "r²SCAN single point, 4 runs: from 43 s (4 atoms, 3,211 k-points) to 82 s (4 atoms, 3,627 k-points) on 4 vCPUs (AMD EPYC), summing to 3.8 min.", "Together these used 3.8 vCPU-hours.", "These runs were for 6 cuts of its faces together."]}}